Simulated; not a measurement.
{"formula": "In4SbAs3", "space_group": "P-43m", "property": "vacancy", "of": {"defect": "In vacancy", "charge": 0}, "method": {"name": "r²SCAN+rVV10 supercell, relaxed in a fixed cell", "program": "dft", "known_error": "In 25 pure metals the vacancy's energy was 0.3 eV from the measured one on average and up to 1.1 eV off; no alloy or metallic compound was checked, and of magnetic compounds only two oxides, whose O vacancies were 0.3 and 0.9 eV too high."}, "notes": ["It is in a supercell of 48 atoms that repeats every 10.7 Å.", "Its cell was run without spin, so no moment was looked for. The defect shifts the Fermi level of so small a cell, so the energy can lie 0.5 eV above a lone defect's.", "In the compound the chemical potential of In is at most its element's, and wherever it is lower, the vacancy costs less by as much.", "The values leave out spin–orbit coupling."], "caution": "The crystal's structure or ground state is in some doubt; see the notes after the results.", "values": {"formation_energy_with_its_atom_put_in_its_element_eV": 3.21, "the_same_with_no_atom_moved_eV": 3.95, "element_as": "fcc In (space group Fm-3m)", "change_of_net_moment_muB": null}, "structure": {"cell": {"a": 6.195}, "sites": [["In", "4e", 0.2582, 0.2582, 0.2582], ["Sb", "1a", 0, 0, 0], ["As", "3c", 0, 0.5, 0.5]], "relaxed_in": "r²SCAN+rVV10", "starting_structure": "an ordered model of a disordered alloy, made by putting other elements into a structure from the Materials Project or the Crystallography Open Database and relaxing it with the learned potential PET-OMat"}, "ground_state": {"method": "r²SCAN+rVV10", "program": "dft", "energy_above_hull_meV_per_atom": 18, "magnetic_order": "none"}, "notes_on_the_results": {"notes": ["Relaxing moves the nearest atoms: 3 As by 0.28 Å inwards on average; 1 Sb by 0.86 Å inwards. The distances that shorten by 0.4 Å or more, to under 3.6 Å, are 3 As–Sb from 4.38 to 3.39 Å.", "A learned potential (PET-OMat) gave DFT its first guess, and found no other low minimum by pushing the atoms around this vacancy. From the undistorted crystal, DFT reached the same energy.", "The remaining notes are on the crystal's structure and ground state.", "The ground state's bands, in r²SCAN+rVV10, touch or overlap only slightly, and that functional can close a real gap."]}, "run_times": {"this_property": ["The learned potential PET-OMat, relaxations of a supercell with a vacancy (47 atoms, 1 defect position): 30 s on 16 vCPUs (AMD EPYC).", "r²SCAN+rVV10 relaxation in a fixed cell, 3 runs (16 k-points): from 61 s (47 atoms, 5 steps) to 95 s (47 atoms, 8 steps) on 16 vCPUs (AMD EPYC), summing to 3.8 min.", "r²SCAN+rVV10 single point, 2 runs (8 atoms): 17 s (96 k-points) and 61 s (882 k-points) on 4 vCPUs (AMD EPYC).", "r²SCAN+rVV10 single point, 2 runs (47 atoms): 45 s (16 k-points) and 6.5 min (147 k-points) on 16 vCPUs (AMD EPYC).", "Together these used 3.2 vCPU-hours.", "Its runs, timed or not, include those on the perfect crystal, but not any shared ones behind its element's energy."]}}